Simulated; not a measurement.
{"material": "amorphous Ta₁O₁.₅₂N₀.₆₅ on monolayer WS₂", "family": "amorphous insulators on monolayer channels", "design": {"channel": "WS2", "host": "Ta", "guest": null, "share": 0.1, "nitrogen": 0.3}, "what": "one periodic stack of amorphous Ta₁O₁.₅₂N₀.₆₅ and monolayer WS₂, with two interfaces", "formula": "Ta35W12H8N23O57S24", "method": "A stack is periodic, with one perfect trigonal prismatic sheet of 12 formula units between the two faces of a film of the insulator. The film was melted and quenched alone by the learned potential PET-MAD, with every mass set to 25 u, and four hydrogens on each face, which extra anions balance (two H₂O in an oxide). Restraints kept it within 21 Å, the anions apart, and each hydrogen on an anion near its face. That potential, with D3's dispersion, laid the sheet on the film and set the stack's height. Then r²SCAN+rVV10 relaxed its atoms for up to about eight steps at Γ, and r²SCAN at one other k-point lined up the sheet and the film's middle by the potentials at their atoms. The insulator's edges are medians over 6 cells of the glass alone, which PET-MAD quenched and r²SCAN relaxed. They are from PBE0 with 1/ε∞ of exact exchange, in one snapshot of PET-MAD's zero-point and 300 K vibrations. The sheet is cut from the 2H crystal, as r²SCAN+rVV10 relaxes that. Its edges are the free sheet's in HSE06, each moved as spin–orbit coupling moves r²SCAN's. The code is our DFT code, but for the crystal, the spin–orbit shifts and the glass's ε∞, which are VASP's.", "check_against_measurements": {"summary": "This method failed its check, against 20 barriers for holes by photoemission on MoS₂ and WS₂ of one or more layers. A change of insulator was 1.31 eV off (root mean square), where 0.5 was allowed and predicting no change gives 1.28. The values were 1.0 eV off, and the worst, one each of TiO₂ and ZnO, 2.5 eV. Three changes of channel on silica were 0.95 eV off, against 0.57. Six conduction edges by internal photoemission were from 0.4 eV too low to 1.4 eV too high. These figures are from before hydrogen was tethered to the anions in the melt. The channel's gap, which the barrier for electrons subtracts, is unchecked, as are the density, the permittivity and the bonds.", "properties": {}}, "caveats": ["The barriers rest on the dipoles of the film's faces, which the potential and the assumed amount of hydrogen set, and the standard errors leave that out. The potential feels no long-range field, and nothing keeps a film unpolarised. So a stack's barriers are for the film's middle, between faces whose own can differ by 2 eV. An insulator that is grown on a sheet may meet it quite differently, and its screening of the sheet's gap isn't included.", "A stack has a gap if r²SCAN gives it over 0.3 eV at its one k-point. The others are averaged in, and the mean is unsound if they are the majority.", "By our own rule, a cell is partly crystallised if its cations' strongest Bragg peak is over half a perfect crystal's. Glassy ones have 0.15 to 0.4 of it, and some lie between.", "The hybrid's gaps of these glasses can miss those of real films by about 2 eV either way. Silica's is 9.9 eV against a measured 8.9 (Afanas'ev and Stesmans, 2000).", "The quick quench leaves defects in some films, such as molecules of water, or silicon with under four anions."], "this_stack": {"electron_barrier_ev": -0.116, "hole_barrier_ev": 1.838, "r2scan_gap_at_one_k_point_ev": 1.742}, "mean_of_all_stacks": {"electron_barrier_ev": 0.352, "hole_barrier_ev": 1.37, "percent_with_a_gap": 93.75}, "partly_crystallised": false, "strongest_bragg_peak_of_the_cations": 0.297, "closest_pair_across_without_hydrogen": {"atoms": "S–O", "angstrom": 2.95}, "hydrogens_on_no_anion": 0, "oxygens_with_two_or_more_hydrogens": 1, "quench_ps": 14.4, "structure_from_learned_potential": {"lattice_angstrom": [[10.97, 0.0, 0.0], [-5.485, 9.5, 0.0], [0.0, 0.0, 25.888]], "sites_fractional": [["W", 0.1545, 0.6415, 0.063], ["S", 0.823, 0.3105, 0.0029], ["S", 0.8237, 0.3114, 0.1235], ["W", 0.3223, 0.9772, 0.0634], ["S", 0.9895, 0.6436, 0.0022], ["S", 0.9895, 0.6444, 0.1228], ["W", 0.1566, 0.144, 0.063], ["S", 0.8232, 0.8106, 0.0017], ["S", 0.8228, 0.8116, 0.1221], ["W", 0.3223, 0.4768, 0.0631], ["S", 0.9908, 0.1447, 0.0021], ["S", 0.9886, 0.1425, 0.123], ["W", 0.4893, 0.8099, 0.0627], ["S", 0.1562, 0.4767, 0.0025], ["S", 0.1561, 0.4773, 0.1237], ["W", 0.4897, 0.3109, 0.0636], ["S", 0.1577, 0.9779, 0.0024], ["S", 0.155, 0.9764, 0.1233], ["W", 0.6564, 0.6443, 0.0623], ["S", 0.324, 0.3107, 0.0031], ["S", 0.3228, 0.3106, 0.1238], ["W", 0.823, 0.9774, 0.062], ["S", 0.4887, 0.6432, 0.002], ["S", 0.4904, 0.6447, 0.1229], ["W", 0.6569, 0.1439, 0.0634], ["S", 0.3207, 0.8087, 0.0036], ["S", 0.3211, 0.8092, 0.1224], ["W", 0.8233, 0.4774, 0.0629], ["S", 0.4901, 0.1437, 0.0043], ["S", 0.4898, 0.1438, 0.1238], ["W", 0.9898, 0.8109, 0.0625], ["S", 0.656, 0.4763, 0.0028], ["S", 0.6575, 0.4793, 0.1232], ["W", 0.9903, 0.3105, 0.063], ["S", 0.6551, 0.9777, 0.0022], ["S", 0.6566, 0.9764, 0.1229], ["O", 0.8657, 0.8118, 0.8182], ["O", 0.4833, 0.4967, 0.788], ["O", 0.2669, 0.3235, 0.6611], ["O", 0.6518, 0.6789, 0.4054], ["N", 0.5056, 0.9552, 0.3276], ["Ta", 0.2717, 0.4774, 0.6273], ["Ta", 0.8298, 0.694, 0.4066], ["O", 0.2837, 0.6768, 0.6027], ["O", 0.2614, 0.0196, 0.8558], ["O", 0.4268, 0.2633, 0.4185], ["O", 0.6868, 0.2212, 0.3816], ["N", 0.471, 0.0234, 0.5975], ["O", 0.8107, 0.2254, 0.3023], ["Ta", 0.3355, 0.3949, 0.7317], ["N", 0.1318, 0.9281, 0.753], ["O", 0.83, 0.8093, 0.5763], ["O", 0.1006, 0.9361, 0.5463], ["Ta", 0.0224, 0.728, 0.2657], ["Ta", 0.8268, 0.5021, 0.5286], ["Ta", 0.78, 0.2161, 0.8326], ["O", 0.8772, 0.9203, 0.6707], ["N", 0.08, 0.4139, 0.6076], ["N", 0.7382, 0.4877, 0.3794], ["N", 0.2118, 0.9117, 0.29], ["N", 0.7431, 0.3236, 0.7852], ["Ta", 0.9948, 0.9394, 0.6063], ["O", 0.7489, 0.041, 0.8072], ["O", 0.2214, 0.4604, 0.786], ["O", 0.4478, 0.8449, 0.2304], ["N", 0.1839, 0.1036, 0.3699], ["O", 0.678, 0.3608, 0.483], ["Ta", 0.6181, 0.3235, 0.4165], ["O", 0.2301, 0.777, 0.3675], ["Ta", 0.8449, 0.4624, 0.7291], ["N", 0.0219, 0.6337, 0.5544], ["O", 0.7709, 0.581, 0.7502], ["Ta", 0.5719, 0.9006, 0.7757], ["O", 0.7017, 0.5259, 0.5702], ["Ta", 0.1528, 0.9067, 0.3595], ["N", 0.3239, 0.5611, 0.6966], ["O", 0.5006, 0.8396, 0.5059], ["Ta", 0.2268, 0.6164, 0.7481], ["O", 0.6183, 0.6885, 0.507], ["O", 0.956, 0.7845, 0.2156], ["N", 0.0118, 0.4789, 0.3677], ["O", 0.0984, 0.1577, 0.4638], ["O", 0.6369, 0.5751, 0.8659], ["O", 0.3701, 0.7716, 0.7859], ["N", 0.2886, 0.3711, 0.876], ["Ta", 0.3332, 0.8181, 0.29], ["O", 0.4246, 0.9424, 0.9051], ["O", 0.9128, 0.5097, 0.6567], ["Ta", 0.136, 0.2815, 0.8311], ["O", 0.0686, 0.2309, 0.2872], ["O", 0.6666, 0.1876, 0.8888], ["N", 0.4214, 0.0487, 0.7041], ["Ta", 0.1112, 0.2302, 0.3525], ["O", 0.2271, 0.0517, 0.6326], ["Ta", 0.302, 0.0306, 0.5663], ["O", 0.467, 0.2572, 0.8135], ["O", 0.4646, 0.3293, 0.718], ["O", 0.0526, 0.7647, 0.8609], ["Ta", 0.4671, 0.3964, 0.8593], ["Ta", 0.683, 0.8219, 0.6781], ["Ta", 0.5323, 0.2151, 0.7459], ["N", 0.6861, 0.9568, 0.422], ["O", 0.2209, 0.4115, 0.3796], ["O", 0.0555, 0.0849, 0.8445], ["Ta", 0.6959, 0.6589, 0.796], ["Ta", 0.6031, 0.0937, 0.6583], ["Ta", 0.079, 0.6285, 0.6223], ["O", 0.2166, 0.7434, 0.6904], ["N", 0.6068, 0.9545, 0.7052], ["O", 0.2794, 0.8606, 0.5355], ["Ta", 0.9263, 0.237, 0.5778], ["O", 0.7822, 0.1462, 0.6244], ["Ta", 0.6254, 0.6525, 0.5781], ["Ta", 0.6867, 0.0383, 0.3495], ["O", 0.4764, 0.2681, 0.9075], ["O", 0.8763, 0.5288, 0.2801], ["Ta", 0.8457, 0.4094, 0.3356], ["N", 0.5917, 0.8218, 0.6089], ["O", 0.0597, 0.7994, 0.6392], ["N", 0.0275, 0.5359, 0.7542], ["N", 0.6798, 0.2726, 0.6917], ["O", 0.1587, 0.6876, 0.2424], ["N", 0.6379, 0.7701, 0.755], ["O", 0.8681, 0.1286, 0.5119], ["O", 0.1608, 0.641, 0.4542], ["Ta", 0.5678, 0.7657, 0.4486], ["N", 0.9003, 0.6413, 0.4689], ["O", 0.6402, 0.6416, 0.6559], ["Ta", 0.2166, 0.5913, 0.3808], ["O", 0.8504, 0.3479, 0.5477], ["Ta", 0.2415, 0.1214, 0.4456], ["O", 0.5868, 0.8126, 0.8596], ["O", 0.9278, 0.1498, 0.3852], ["Ta", 0.4546, 0.1059, 0.8686], ["O", 0.1979, 0.2343, 0.7657], ["Ta", 0.0748, 0.9251, 0.8228], ["Ta", 0.2204, 0.9234, 0.6931], ["Ta", 0.447, 0.8391, 0.5731], ["O", 0.3518, 0.1638, 0.5157], ["O", 0.0109, 0.1158, 0.5925], ["N", 0.1871, 0.9272, 0.4426], ["O", 0.5219, 0.0618, 0.8026], ["O", 0.3934, 0.6643, 0.4212], ["O", 0.4233, 0.526, 0.5802], ["O", 0.9752, 0.3022, 0.8485], ["Ta", 0.1093, 0.7523, 0.4872], ["O", 0.8877, 0.8811, 0.4449], ["N", 0.7461, 0.9341, 0.3044], ["Ta", 0.8862, 0.0485, 0.4502], ["O", 0.307, 0.6393, 0.3158], ["N", 0.9582, 0.7744, 0.3476], ["H", 0.6807, 0.8697, 0.2766], ["H", 0.3985, 0.7899, 0.2005], ["H", 0.8901, 0.2246, 0.285], ["H", 0.8432, 0.9469, 0.2993], ["H", 0.5219, 0.7318, 0.8798], ["H", 0.1325, 0.7729, 0.8795], ["H", 0.6773, 0.855, 0.8766], ["H", 0.5019, 0.9417, 0.9226]]}, "structure_after_r2scan": {"lattice_angstrom": [[10.97, 0.0, 0.0], [-5.485, 9.5, 0.0], [0.0, 0.0, 25.888]], "sites_fractional": [["W", 0.1302, 0.6001, 0.0624], ["S", 0.7994, 0.2694, 0.0024], ["S", 0.7985, 0.2684, 0.1235], ["W", 0.2981, 0.9353, 0.0623], ["S", 0.9643, 0.6011, 0.0018], ["S", 0.9651, 0.6026, 0.1233], ["W", 0.132, 0.1018, 0.0624], ["S", 0.7989, 0.7683, 0.0012], ["S", 0.7983, 0.7689, 0.1226], ["W", 0.2981, 0.4351, 0.0623], ["S", 0.9661, 0.1027, 0.0015], ["S", 0.9648, 0.1006, 0.123], ["W", 0.4649, 0.7681, 0.0618], ["S", 0.131, 0.4342, 0.0016], ["S", 0.1317, 0.4348, 0.1233], ["W", 0.4653, 0.2693, 0.0629], ["S", 0.1319, 0.9354, 0.0013], ["S", 0.1321, 0.9353, 0.1228], ["W", 0.6321, 0.6026, 0.0621], ["S", 0.2987, 0.2685, 0.0021], ["S", 0.2979, 0.2687, 0.1233], ["W", 0.7991, 0.9351, 0.0618], ["S", 0.4649, 0.6013, 0.0012], ["S", 0.4652, 0.6024, 0.1227], ["W", 0.6322, 0.1023, 0.0627], ["S", 0.2961, 0.7668, 0.0019], ["S", 0.2974, 0.7674, 0.122], ["W", 0.7987, 0.4356, 0.0629], ["S", 0.4653, 0.103, 0.0028], ["S", 0.4649, 0.1016, 0.1233], ["W", 0.9652, 0.7687, 0.0623], ["S", 0.6325, 0.4356, 0.0023], ["S", 0.632, 0.4365, 0.1234], ["W", 0.9653, 0.2682, 0.0627], ["S", 0.6321, 0.9358, 0.0014], ["S", 0.6324, 0.9347, 0.1225], ["O", 0.8733, 0.8236, 0.82], ["O", 0.494, 0.5046, 0.7885], ["O", 0.28, 0.3387, 0.6614], ["O", 0.6599, 0.6962, 0.4048], ["N", 0.512, 0.9726, 0.3267], ["Ta", 0.2816, 0.4901, 0.6274], ["Ta", 0.8368, 0.71, 0.4079], ["O", 0.2909, 0.6866, 0.6035], ["O", 0.2677, 0.0134, 0.857], ["O", 0.4324, 0.281, 0.421], ["O", 0.6934, 0.24, 0.38], ["N", 0.4787, 0.034, 0.5978], ["O", 0.8198, 0.2467, 0.3019], ["Ta", 0.3459, 0.4074, 0.7327], ["N", 0.1391, 0.9375, 0.7536], ["O", 0.838, 0.8195, 0.5767], ["O", 0.1084, 0.9446, 0.5465], ["Ta", 0.0213, 0.7452, 0.268], ["Ta", 0.8345, 0.5147, 0.5291], ["Ta", 0.7867, 0.2235, 0.832], ["O", 0.8902, 0.9313, 0.6713], ["N", 0.0885, 0.4245, 0.609], ["N", 0.7451, 0.5053, 0.381], ["N", 0.2157, 0.9314, 0.2913], ["N", 0.7454, 0.3284, 0.7836], ["Ta", 0.0017, 0.9509, 0.6066], ["O", 0.7545, 0.0445, 0.8102], ["O", 0.2348, 0.4743, 0.7872], ["O", 0.4471, 0.8701, 0.2293], ["N", 0.1893, 0.1203, 0.3726], ["O", 0.6942, 0.3734, 0.482], ["Ta", 0.6233, 0.3382, 0.4167], ["O", 0.2405, 0.7996, 0.3683], ["Ta", 0.8516, 0.4712, 0.7286], ["N", 0.0301, 0.6461, 0.5553], ["O", 0.7836, 0.5939, 0.7527], ["Ta", 0.5826, 0.9084, 0.7752], ["O", 0.704, 0.5345, 0.5687], ["Ta", 0.1595, 0.9245, 0.3608], ["N", 0.3337, 0.5741, 0.6971], ["O", 0.5131, 0.8593, 0.506], ["Ta", 0.2358, 0.625, 0.7486], ["O", 0.626, 0.7046, 0.5071], ["O", 0.9595, 0.8055, 0.2181], ["N", 0.0212, 0.503, 0.3657], ["O", 0.1057, 0.1787, 0.4649], ["O", 0.6524, 0.5709, 0.8652], ["O", 0.3804, 0.784, 0.7848], ["N", 0.2997, 0.3783, 0.875], ["Ta", 0.3342, 0.834, 0.2895], ["O", 0.4455, 0.9387, 0.9011], ["O", 0.9146, 0.5208, 0.6555], ["Ta", 0.1447, 0.2894, 0.831], ["O", 0.0784, 0.2485, 0.2896], ["O", 0.6762, 0.1987, 0.8882], ["N", 0.4301, 0.0576, 0.7035], ["Ta", 0.1202, 0.251, 0.355], ["O", 0.2339, 0.063, 0.6334], ["Ta", 0.3092, 0.0431, 0.5675], ["O", 0.4673, 0.2553, 0.8136], ["O", 0.4727, 0.3374, 0.7183], ["O", 0.0537, 0.7582, 0.856], ["Ta", 0.4771, 0.3982, 0.8597], ["Ta", 0.6949, 0.8322, 0.6781], ["Ta", 0.5392, 0.2232, 0.7462], ["N", 0.694, 0.9764, 0.4205], ["O", 0.2264, 0.4326, 0.3821], ["O", 0.0724, 0.0946, 0.8446], ["Ta", 0.7052, 0.6684, 0.7983], ["Ta", 0.6107, 0.1016, 0.6583], ["Ta", 0.0855, 0.6384, 0.6232], ["O", 0.2224, 0.7521, 0.6916], ["N", 0.623, 0.9674, 0.7055], ["O", 0.2873, 0.872, 0.5371], ["Ta", 0.9333, 0.2481, 0.5779], ["O", 0.7913, 0.1557, 0.6249], ["Ta", 0.6313, 0.6635, 0.5772], ["Ta", 0.6923, 0.0577, 0.3477], ["O", 0.4783, 0.2646, 0.9073], ["O", 0.8731, 0.5464, 0.2801], ["Ta", 0.8513, 0.4289, 0.3353], ["N", 0.5987, 0.8328, 0.6091], ["O", 0.0706, 0.812, 0.64], ["N", 0.0333, 0.5355, 0.7516], ["N", 0.6879, 0.2805, 0.691], ["O", 0.16, 0.7041, 0.246], ["N", 0.6472, 0.7775, 0.7535], ["O", 0.8704, 0.1395, 0.5127], ["O", 0.1696, 0.6612, 0.4546], ["Ta", 0.5785, 0.7851, 0.4479], ["N", 0.9076, 0.6573, 0.4705], ["O", 0.6487, 0.6521, 0.655], ["Ta", 0.2248, 0.6122, 0.3818], ["O", 0.8615, 0.3624, 0.5492], ["Ta", 0.2473, 0.1404, 0.4479], ["O", 0.587, 0.7915, 0.854], ["O", 0.9366, 0.1722, 0.3863], ["Ta", 0.4614, 0.1045, 0.8694], ["O", 0.2021, 0.2461, 0.7641], ["Ta", 0.0818, 0.9289, 0.8237], ["Ta", 0.228, 0.9325, 0.6936], ["Ta", 0.4541, 0.8506, 0.5728], ["O", 0.3578, 0.178, 0.5175], ["O", 0.0193, 0.1267, 0.5914], ["N", 0.1921, 0.9439, 0.4441], ["O", 0.5327, 0.0697, 0.8026], ["O", 0.4042, 0.686, 0.4211], ["O", 0.4302, 0.5357, 0.5788], ["O", 0.9822, 0.3077, 0.8475], ["Ta", 0.1165, 0.7707, 0.4885], ["O", 0.8913, 0.8976, 0.4463], ["N", 0.7596, 0.9598, 0.3026], ["Ta", 0.8906, 0.066, 0.4498], ["O", 0.3154, 0.6596, 0.3169], ["N", 0.9642, 0.7888, 0.349], ["H", 0.6959, 0.8892, 0.2758], ["H", 0.3972, 0.8212, 0.1983], ["H", 0.9007, 0.247, 0.2854], ["H", 0.861, 0.9886, 0.2945], ["H", 0.5002, 0.7433, 0.8737], ["H", 0.1269, 0.7625, 0.8778], ["H", 0.6595, 0.8534, 0.878], ["H", 0.5109, 0.9474, 0.928]]}, "definitions": "The barrier for holes is the channel's valence edge less the insulator's, and that for electrons is the insulator's conduction edge less the channel's. By our own rule, the glass's valence edge passes over one filled level for every 20 anions, which in oxides usually puts it 0.2 to 0.7 eV under the highest, and with nitrogen can put it further. Its conduction edge passes over up to as many empty levels that are spread over fewer than ten atoms.", "run_times": ["r²SCAN and HSE06 on the channel in our DFT code, 2 runs (3 to 12 atoms): 22 to 28 s each on 16 vCPUs (AMD EPYC, Intel Xeon).", "melt, quench and vibrations of the glass with PET-MAD, 6 runs (98 atoms): 1,614 to 2,679 s each on 4 vCPUs (AMD EPYC).", "r²SCAN relaxation of the glass in our DFT code, 6 runs (98 atoms): 198 to 735 s each on 16 vCPUs (AMD EPYC, Intel Xeon).", "levels of the glass in our DFT code, once with HSE06 and twice with dielectric-dependent PBE0, 6 runs (98 atoms): 195 to 745 s each on 16 vCPUs (AMD EPYC, Intel Xeon).", "melt and quench of the film with PET-MAD, 16 runs (123 atoms): 758 to 1,588 s each on 4 vCPUs (AMD EPYC, Intel Xeon).", "relaxation of the sheet on the film with PET-MAD and D3, 16 runs (159 atoms): 394 to 850 s each on 4 vCPUs (AMD EPYC).", "r²SCAN+rVV10 relaxation of the stack in our DFT code, 16 runs (159 atoms): 65 to 142 s each on 16 vCPUs (AMD EPYC, Intel Xeon)."]}